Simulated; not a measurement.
{"formula": "Ba3Se2S", "space_group": "P-3m1", "property": "band gap under pressure", "method": {"name": "r²SCAN+rVV10, from cells of slightly less and more volume with the shape and atoms relaxed, at 0 K", "program": "dft", "known_error": "In our tests of r²SCAN on nine mostly stiff crystals without moments, the gap's dE/d ln V was on average 1.0 eV from the measured one and its dE/dP 7 meV per GPa, though a soft crystal's error per GPa can be many times that."}, "notes": ["The remaining notes are on the crystal's structure and ground state.", "The gap in r²SCAN+rVV10 is typically 20 to 30% too narrow, by our tests."], "values": {"gap_slope_with_pressure_meV_per_GPa": -37.0, "gap_slope_with_log_volume_eV": 1.57, "least_direct_gap_slope_with_log_volume_eV": 2.04, "hydrostatic_bulk_modulus_GPa": 42.5}, "structure": {"cell": {"a": 4.621, "c": 11.323}, "sites": [["Ba", "1a", 0, 0, 0], ["Ba", "2d", "1/3", "2/3", 0.3405], ["Se", "2d", "1/3", "2/3", 0.8298], ["S", "1b", 0, 0, 0.5]], "relaxed_in": "r²SCAN+rVV10", "starting_structure": "a calculated one from the Open Quantum Materials Database"}, "ground_state": {"method": "r²SCAN+rVV10", "program": "dft", "energy_above_hull_meV_per_atom": 4, "band_gap_eV": 2.33, "magnetic_order": "none"}, "notes_on_the_results": {"notes": ["With 2% less and more volume (steps of 0.02 in ln V), and the shape and atoms relaxed, the pressure changes by +0.89 and −0.81 GPa, which is a bulk modulus of 42.5 GPa. Each 1% of volume changes a by 0.34% and c by 0.33%.", "The r²SCAN+rVV10 gap changes by −33 meV when squeezed and by +30 meV when stretched, so dE/d ln V is 1.57 eV and dE/dP is −37.0 meV per GPa.", "The least direct gap changes by −43 meV when squeezed and by +39 meV when stretched, so its dE/d ln V is 2.04 eV and its dE/dP is −48.0 meV per GPa."]}, "run_times": {"this_property": ["r²SCAN+rVV10 relaxation in a fixed cell, 5 runs (6 atoms, 243 k-points): from 6 s (1 step) to 10 s (3 steps) on 16 vCPUs (AMD EPYC), summing to 37 s.", "r²SCAN+rVV10 single point with band energies, 3 runs (6 atoms, 50 k-points, bands at 34 k-points): 8 to 11 s each on 4 vCPUs (AMD EPYC), summing to 29 s.", "Together these used 12 vCPU-minutes."]}}